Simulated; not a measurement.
{"formula": "Cu2Au8Ga", "space_group": "C2/m", "property": "Bader charges", "method": {"name": "r²SCAN, with Bader's analysis of the density", "program": "our DFT code", "known_error": "In our tests on over 100 crystals, our DFT code's and VASP's mean charges of an element differed by 0.01 e in the median, and by about 0.3 e at most, in perchlorates, where our DFT code's match a calculation with all the electrons."}, "notes": ["Sites are numbered by element in the order of the structure's list, and are given only where an element's atoms differ by 0.05 e or more.", "A Bader charge is not an oxidation state: in a salt it's usually smaller, and in an alloy it also counts how the atoms share the space.", "Our own script averages the atoms' charges, and gives any maximum of the density on a bond between two like atoms of a non-metal or metalloid to those atoms.", "Electrons between the atoms, as in an electride, count as an atom's unless the density has a maximum there.", "The values leave out spin–orbit coupling."], "structure": {"cell": {"a": 14.003, "b": 4.178, "c": 6.489, "beta": 108.46}, "sites": [["Cu", "4i", 0.2792, 0, 0.3595], ["Au", "4i", 0.1021, 0, 0.4561], ["Au", "4i", 0.1769, 0, 0.9271], ["Au", "4i", 0.3491, 0, 0.7897], ["Au", "4i", 0.4556, 0, 0.2712], ["Ga", "2a", 0, 0, 0]], "relaxed_in": "r²SCAN", "starting_structure": "a calculated one from the Alexandria database"}, "values": {"mean_charges_e": {"Cu": 0.41, "Au": -0.2, "Ga": 0.76}, "charges_of_unlike_sites_e": {"Au1": -0.21, "Au2": -0.19, "Au3": -0.23, "Au4": -0.16}, "mean_basin_volumes_Å3": {"Cu": 11.1, "Au": 18.2, "Ga": 12.7}}, "ground_state": {"method": "r²SCAN", "program": "our DFT code", "energy_above_hull_meV_per_atom": 32, "magnetic_order": "none"}, "run_times": {"this_property": ["Our DFT code, r²SCAN single point with Bader charges (11 atoms, 560 k-points): 34 s on 16 vCPUs (Intel Xeon)."]}}